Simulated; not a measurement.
{"formula": "PtSiSb", "space_group": "Pbca", "property": "point defect", "of": {"defect": "Pt vacancy"}, "method": {"name": "HSE06 supercell at one k-point, with the atoms held where r²SCAN left them after a search in PBEsol, and corrected for its size", "program": "VASP 6.6.1, with our DFT code for the band gap and the permittivities, our DFT code for the step to the valence-band top, and pydefect 0.10.1 for the correction", "known_error": "This sort of defect wasn't checked systematically, but donors' levels deeper than 0.1 eV were 0.3 eV from measured ones on average, and anion vacancies' 0.5 eV. Any check of this hybrid's levels against measurement, here or in the notes, used r²SCAN's step from the supercell's highest filled level to the valence-band top. None was repeated with the hybrid's own step, which is used here. That step is calculated in our DFT code, and is taken to be the same in VASP."}, "caution": "Some of these results are doubtful; see the notes after them.", "structure": {"cell": {"a": 6.358, "b": 6.375, "c": 11.552}, "sites": [["Pt", "8c", 0.0114, 0.1188, 0.1064], ["Si", "8c", 0.1449, 0.7344, 0.5739], ["Sb", "8c", 0.1161, 0.0066, 0.3271]], "relaxed_in": "r²SCAN", "starting_structure": "a measured one from the Crystallography Open Database"}, "values": {"host_band_gap_eV": 0.38, "stable_charges": [0, -1], "transition_levels": [{"charges": "0/-1", "above_valence_band_eV": 0.33, "below_conduction_band_eV": 0.06}]}, "ground_state": {"method": "r²SCAN", "program": "our DFT code", "energy_above_hull_meV_per_atom": 0, "magnetic_order": "none"}, "notes_on_the_results": {"notes": ["Charges from +2 to −2 were calculated, in a supercell of 96 atoms whose images lie 12.8 Å apart. There, at one mean-value k-point, away from Γ, VASP relaxed ten defect structures with PBEsol, and then, with r²SCAN, the best at each charge that the defect held. A relaxation stops, often at its first step in the second functional, once it is predicted to gain under 4 meV more in the first or 8 meV in the second, and that gain is counted. One that runs out of steps may have up to 50 meV left. The size correction (after Kumagai and Oba) uses a static permittivity of 27 to 30 by axis, from our DFT code's perturbation theory with r²SCAN. That functional gives this crystal a direct gap of only 0.39 eV, so the permittivity is a rough one, from a coarse k-mesh that avoids the points of high symmetry.", "VASP then ran HSE06 on three of the defect's structures and on the perfect cell, with the atoms held. Those are the states that were stable in r²SCAN or might become so, and the hybrid hasn't tested any other charge. The valence-band top is the perfect cell's highest level, moved by HSE06's own step from its k-point to the true top, and the gap of 0.4 eV is HSE06's by our DFT code. These values leave out spin–orbit coupling, which widens the ground state's gap by 0.02 eV. The step from the perfect cell's highest filled level to the valence-band top is 0.26 eV, by two HSE06 runs in our DFT code on r²SCAN's structures: the perfect supercell at its one k-point, and the crystal's own cell on a k-mesh. Having only one k-point shifts that level, usually downwards through the exact exchange, and counting the step from it cancels that error.", "As the Fermi level rises through the gap, the defect's charge goes from 0 to −1. (0/−1) lies 0.33 eV above the valence-band top and 0.06 eV below the conduction-band bottom. No positive state was found to be stable in the gap.", "Counting from the valence-band top, the study from r²SCAN's energies, in the same gap, has no level in the gap.", "At a charge of 0, its 3 nearest Si (at first 2.41 to 2.44 Å away) move about 0.05 Å inwards, its 3 nearest Sb (at first 2.72 Å away) move about 0.1 Å inwards, and its nearest Pt (at first 2.89 Å away) moves about 0.1 Å inwards. At a charge of −1, with one unpaired electron and 32% of the atoms' spin on one Si and two Sb, its 3 nearest Si (at first 2.41 to 2.44 Å away) move about 0.1 Å inwards, its 3 nearest Sb (at first 2.72 Å away) move about 0.15 Å inwards, and its nearest Pt (at first 2.89 Å away) moves about 0.1 Å inwards.", "The level (0/−1) lies so near the conduction-band bottom that the charge −1 may not be stable.", "The remaining notes are on the crystal's structure and ground state.", "The ground state's band edges weren't searched for again with spin–orbit coupling, so its gap with that may be too wide.", "Without spin–orbit coupling, a narrow gap in r²SCAN of a compound of Sb, Te, Hg or Tl can be too wide as well as too narrow."]}, "run_times": {"this_property": ["Our DFT code, r²SCAN single point (24 atoms, 18 k-points): 10 s on 4 vCPUs (AMD EPYC).", "Our DFT code, HSE06 single point with band energies, 3 runs (24 atoms, 54 k-points): from 5.7 min (bands at 14 k-points) to 9.5 min (bands at 15 k-points) on 32 vCPUs (AMD EPYC), summing to 22 min.", "Our DFT code, r²SCAN single point with band energies (24 atoms, 75 k-points, bands at 4 k-points): 38 s on 4 vCPUs (AMD EPYC).", "Our DFT code, r²SCAN DFPT permittivity and Born charges with their ground state (24 atoms, 18 k-points): 25 min on 4 vCPUs (AMD EPYC).", "Our DFT code, r²SCAN DFPT Γ-point phonons with their ground state (24 atoms, 18 k-points): 31 min on 16 vCPUs (AMD EPYC).", "pydefect, finite-size charge corrections, 12 runs: 2 to 3 s each on 4 vCPUs, summing to 25 s.", "Our DFT code, HSE06 single point of the perfect supercell for the step to the valence-band top (96 atoms, 1 k-point): 72 s on 16 vCPUs (Intel Xeon).", "Our DFT code, HSE06 single point with band edges for the step to the valence-band top (24 atoms, 48 k-points): 58 s on 16 vCPUs (Intel Xeon).", "Its runs, timed or not, include those on the perfect crystal, and the semilocal search for the defect's structures."]}}